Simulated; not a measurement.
{"formula": "AgAlO2", "space_group": "P6_3/mmc", "property": "point defect", "of": {"defect": "Al vacancy"}, "method": {"name": "r²SCAN supercell at one k-point, searched from several starting structures in PBEsol, corrected for its size, and set against HSE06's band edges", "program": "VASP 6.6.1, with our DFT code for the band edges and the permittivity, and pydefect 0.10.1 for the correction", "known_error": "This sort of defect wasn't checked systematically, but donors' levels deeper than 0.1 eV were 0.4 eV from measured ones on average, and anion vacancies' 0.6 eV, and localised holes were up to 0.8 eV too deep; formation energies were 0.5 eV off for Schottky and Frenkel pairs, nearly all in halides, and a like calculation of neutral oxygen vacancies was 0.8 eV off."}, "notes": ["Charges from +1 to −3 were calculated, in a supercell of 96 atoms whose images lie 10.0 Å apart. There, at one mean-value k-point, away from Γ, VASP relaxed 24 defect structures with PBEsol, and then, with r²SCAN, the best at each charge that the defect held. A relaxation stops, often at its first step in the second functional, once it is predicted to gain under 4 meV more in the first or 8 meV in the second, and that gain is counted. One that runs out of steps may have up to 50 meV left. The size correction (after Kumagai and Oba) uses a static permittivity of 8.1 to 11.0 by axis.", "At a charge of −1 or above, the vacancy's holes can bond the anions around it in many ways. So further starting structures brought those anions together, or moved one towards the empty site. The most promising new structures, if any, were also relaxed in r²SCAN, and count where it finds them clearly lower. A still lower one isn't ruled out.", "The remaining notes are on the crystal's structure and ground state.", "r²SCAN puts Cu's and Ag's filled d levels too high, so such a compound's gap is typically 0.8 to 1.5 eV too narrow, and can close."], "caution": "Some of these results are doubtful; see the notes after them.", "values": {"host_band_gap_eV": 2.84, "stable_charges": [-1, -2, -3], "further_charges_may_be_stable": true, "transition_levels": [{"charges": "-1/-2", "above_valence_band_eV": null, "below_conduction_band_eV": null}, {"charges": "-2/-3", "above_valence_band_eV": 1.53, "below_conduction_band_eV": 1.32, "kind": "hole localised at the defect"}], "formation_energy_with_fermi_level_at_valence_band_top_eV": {"-1": null, "-2": 7.48, "-3": 9.01}, "formation_energy_with_fermi_level_in_mid_gap_eV": 4.64, "growth_for_these_energies": {"chemical_potentials_from_elements_at_0_K_eV": {"Al": -6.9}, "in_equilibrium_with": ["elemental Ag", "solid Al₂O₃ from the Materials Project"]}, "unpaired_electrons": {"-2": 1, "-3": 0}, "capture_of_a_carrier": {"charge_before": -2, "captures": "electron", "zero_phonon_line_eV": 1.32, "relaxation_energy_eV": 0.31, "mean_phonon_energy_meV": 67, "huang_rhys_factor": 4.7, "classical_barrier_to_nonradiative_capture_eV": 0.8, "emission_peak_if_radiative_eV": 1.0, "emission_width_at_300_K_eV": 0.37}}, "structure": {"cell": {"a": 2.88, "c": 12.26}, "sites": [["Ag", "2c", "1/3", "2/3", 0.25], ["Al", "2a", 0, 0, 0], ["O", "4f", "1/3", "2/3", 0.0779]], "relaxed_in": "r²SCAN", "starting_structure": "a measured one from the Crystallography Open Database"}, "ground_state": {"method": "r²SCAN", "program": "our DFT code", "energy_above_hull_meV_per_atom": 0, "magnetic_order": "none"}, "notes_on_the_results": {"notes": ["Aligned by the mean electrostatic potential, HSE06's valence-band top lies 0.72 eV below r²SCAN's, and its conduction-band bottom 0.23 eV above r²SCAN's, whose gap is 1.90 eV with the supercell's settings. Unless it is said below, a deep level stays put while those edges move, so its depth changes by that edge's shift.", "The level (−1/−2) isn't given: a further hole may well be held like the one before it, but this method can't show how deeply. At the level (−2/−3) the hole is localised on a single O (one with 1 Ag and 2 Al neighbours). Its energy is taken from the orbital that it empties, in the distorted cell with that orbital filled, since r²SCAN would spread it out, and moves with the valence-band top from r²SCAN to HSE06. It isn't known whether the defect can turn positive.", "At a charge of −3, its 6 nearest O (at first 1.92 Å away) move about 0.2 Å outwards. At a charge of −2 the defect has the localised hole. 56% of its orbital is on one O, with 8% on one Ag and 6% on another O nearby. The first O's 2 bonds to Al, of 1.83 Å, lengthen by 0.06 Å, and its bond to Ag, of 2.02 Å, lengthens by 0.04 Å.", "By these energies the crystal can't form from O₂ at 1000 K and 1 bar (−1.10 eV for O), so the growth that needs the least of that gas is taken, whether or not it is the best.", "At a charge of −2 the defect can capture an electron from the conduction-band bottom, which frees 1.32 eV. The atoms then move, by 1.0 amu^½ Å in mass-weighted distance, and give 0.31 eV to phonons, so the emission peaks at 1.00 eV. Of that relaxation, 0.09 eV is the correction for the cell's size, mostly for the ions' polarisation beyond it. The motion and its forces are only those within the cell. By the forces that set off that motion, the phonons' mean energy is 67 meV, and so the Huang–Rhys factor is 4.7. That makes the band 0.34 eV wide at half its height in the cold, and 0.37 eV at 300 K. The two states' parabolas cross 0.80 eV up, which is the classical barrier to capture without light. Any error in HSE06's gap passes into these energies. Stiff modes rule the phonons' mean energy, so the Huang–Rhys factor is a lower bound. In our tests in GaN, this method's emission peaks were 0.15 to 0.9 eV too low.", "These further numbers aren't settled. States at a charge of +1, 0 and −1 aren't counted, since this method can't put a further, loosely held hole on the same footing as the trapped first one. If they are counted, then by r²SCAN's own states, at +1, 0, −1, −2 and −3, without the trapped one, (+1/0) lies 0.00 eV above the valence-band top, (0/−1) lies 0.24 eV above the valence-band top and (−1/−2) lies 0.69 eV above the valence-band top. A carrier in a wide orbital is counted from its band edge there, and moves with it from r²SCAN to HSE06. The energy of so spread a hole depends on the cell. At its one k-point, the perfect crystal's highest filled level lies 0.03 eV below the valence-band top.", "Whether a charge more positive than −1 is stable isn't known, since that turns on an energy that this method can't give.", "These numbers aren't settled, and are only for information. With the Fermi level at the valence-band top, the formation energy came out at 6.99 eV or less at a charge of 0 and 7.23 eV or less at −1. A bound isn't a run's energy, but that of the next charge with a weakly bound carrier added.", "The size correction reaches 2.3 eV, so the energy at a charge of −3 is less sure. HSE06 often makes so wide a gap too narrow, by a few tenths of an eV or, in the widest, by over 2 eV, so levels may lie further from one edge or both than is given, and one just inside the true gap may be missed. The edges' error also passes into the formation energies of charged states, and of those with a shallow or localised carrier."]}, "run_times": {"this_property": ["Our DFT code, r²SCAN single point (8 atoms, 128 k-points): 5 s on 4 vCPUs (AMD EPYC).", "Our DFT code, HSE06 single point with band energies (8 atoms, 128 k-points, bands at 2 k-points): 14 s on 16 vCPUs (AMD EPYC).", "Our DFT code, r²SCAN single point with band energies (8 atoms, 300 k-points, bands at 4 k-points): 5 s on 4 vCPUs (AMD EPYC).", "Our DFT code, r²SCAN DFPT Γ-point phonons, permittivity and Born charges with their ground state (8 atoms, 300 k-points, further k-points of its own for the field's response): 13 s on 16 vCPUs (AMD EPYC).", "pydefect, finite-size charge corrections, 35 runs: 2 to 5 s each on 4 vCPUs, summing to 89 s.", "Its runs, timed or not, include those on the perfect crystal, and any on an element, but not those behind its hull of competing phases."]}}